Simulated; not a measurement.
{"formula": "FeS2", "space_group": "Pnnm", "property": "pair of antisites", "of": {"defect": "Fe and S on each other's sites", "charge": 0}, "method": {"name": "r²SCAN supercell, relaxed in a fixed cell", "program": "dft", "known_error": "It wasn't checked against measurement; in our tests larger cells changed it by up to 0.52 eV, and may change it by more where the two atoms aren't neighbours or leave their sites."}, "notes": ["Two nearby atoms of unlike elements, from among Fe and S, were exchanged in a supercell of 72 atoms that repeats every 10.4 Å, and all atoms were relaxed in the fixed cell.", "Only the neutral defect was calculated, though in a crystal with a gap a charged one may cost less.", "The remaining notes are on the crystal's structure and ground state.", "The gap in r²SCAN is typically 20 to 30% too narrow, by our tests."], "values": {"energy_to_exchange_two_nearby_atoms_eV": 6.3}, "structure": {"cell": {"a": 4.431, "b": 5.401, "c": 3.379}, "sites": [["Fe", "2a", 0, 0, 0], ["S", "4g", 0.201, 0.3778, 0]], "relaxed_in": "r²SCAN", "starting_structure": "a measured one from the Crystallography Open Database"}, "ground_state": {"method": "r²SCAN", "program": "dft", "energy_above_hull_meV_per_atom": 0, "magnetic_order": "none"}, "notes_on_the_results": {"notes": ["The cheapest pair is Fe–S (2.23 Å), whose exchange takes 6.30 eV.", "The mean distance to the atoms that were nearest to each site goes from 2.24 to 2.56 Å with S on Fe's site (1 Fe and 5 S, which end at 1.94 to 3.13 Å) and from 2.23 to 2.14 Å with Fe on S's site (2 S and 2 Fe, which end at 1.94 to 2.27 Å). Those atoms are each site's nearest before the swap, and needn't be so afterwards. The distances that shorten by 0.4 Å or more, to under 3.6 Å, are 1 Fe–Fe from 3.48 to 2.88 Å, 2 Fe–S from 3.21 to 2.72 Å, 2 Fe–S from 3.88 to 3.21 Å and 2 S–S from 3.60 to 3.15 Å. In all, 1 S and 1 Fe move by 0.6 to 0.9 Å.", "The exchanged atoms' moments: Fe +1.8 μB, against +0.0 on its own site. Each is counted in a sphere whose size follows the atom's shortest bond, so part of a change can come from that. The crystal's gap in r²SCAN is 1.34 eV, and the swap leaves 2.0 empty states in it, about 0.8 eV above the valence band. Its filled levels lie up to about 0.3 eV above the valence band.", "A learned potential (PET-OMat) finds that Fe–S (2.23 Å) goes back, so DFT started that pair from the undistorted crystal. Also relaxed: Fe–S (2.25 Å), 0.51 eV higher. The relaxation kept any symmetry that the pair has, which may be all that stops its atoms from going back."]}, "run_times": {"this_property": ["The learned potential PET-OMat, relaxations of a supercell with an antisite pair (72 atoms, 2 defect positions): 33 s on 16 vCPUs (Intel Xeon).", "r²SCAN relaxation in a fixed cell, 4 runs (72 atoms, 9 k-points): from 37 s (4 steps) to 3.8 min (spin-polarised, 10 steps) on 16 vCPUs (AMD EPYC), summing to 6.0 min.", "r²SCAN single point, 3 runs (72 atoms, spin-polarised): from 44 s to 78 s (both of those: 9 k-points) on 16 vCPUs (AMD EPYC), summing to 2.9 min.", "r²SCAN single point, 2 runs (6 atoms): 5 s (108 k-points) and 6 s (192 k-points) on 4 vCPUs (AMD EPYC).", "Together these used 2.5 vCPU-hours.", "Its runs, timed or not, include those on the perfect crystal."]}}